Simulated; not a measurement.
{"formula": "Tl2SrCeS4", "space_group": "P2/m", "property": "refractive index and optical absorption", "method": {"name": "r²SCAN+rVV10 by independent particles, moved to HSE06's gap, without excitons, local fields, phonons or spin–orbit coupling", "program": "dft", "known_error": "In our tests on 54 crystals with direct gaps over 1.2 eV, it missed the refractive index measured below the gap by 3% on average, while Abbe numbers were about a quarter too high, and absorption near the edge was often only half the measured."}, "notes": ["The onsets share the error of HSE06's gap. In our three tests on gaps that end in an empty f level, HSE06 without spin–orbit coupling lay 0 to 1.1 eV above the measured optical gap.", "Coordinates of k are in the reciprocal axes of the conventional cell.", "The remaining notes are on the crystal's structure and ground state.", "r²SCAN leaves the 4f electron of trivalent Ce at the Fermi level, which can make an insulator a metal. A partly filled 4f shell has several states in r²SCAN, and a calculation can end in one that is up to 0.1 eV per atom above the lowest.", "With spin–orbit coupling a gap in r²SCAN+rVV10 is usually too narrow, so it needn't be nearer the real one than the gap without."], "caution": "Some of these results are doubtful; see the notes after them.", "structure": {"cell": {"a": 7.227, "b": 4.188, "c": 7.719, "beta": 108.15}, "sites": [["Tl", "1a", 0, 0, 0], ["Tl", "1e", 0.5, 0.5, 0], ["Sr", "1f", 0, 0.5, 0.5], ["Ce", "1g", 0.5, 0, 0.5], ["S", "2m", 0.263, 0, 0.7082], ["S", "2n", 0.2841, 0.5, 0.2949]], "relaxed_in": "r²SCAN+rVV10", "starting_structure": "a calculated one from the Alexandria database"}, "values": {"refractive_index_at_long_wavelengths": 2.6, "electronic_permittivity": 6.74, "refractive_index_at_589_nm": 2.98, "refractive_index_at_589_nm_by_polarisation": {"at 33° from a": 2.78, "along b": 2.98, "at 15° from c": 3.17}, "birefringence_at_long_wavelengths": 0.193, "birefringence_at_589_nm": 0.387, "abbe_number": null, "onset_of_direct_absorption_at_1_per_μm_eV": 1.82, "onset_above_band_gap_eV": 0.77, "onset_of_direct_absorption_at_10_per_μm_eV": 2.41, "direct_absorption_at_589_nm_per_μm": 3.3, "efficiency_of_an_ideal_solar_cell_0.5_μm_thick_by_direct_absorption_percent": 13.4}, "ground_state": {"method": "r²SCAN+rVV10", "program": "dft", "energy_above_hull_meV_per_atom": 38, "magnetic_order": "none"}, "notes_on_the_results": {"notes": ["Every transition is moved up by 0.96 eV, which makes the least direct gap 1.44 eV, as in HSE06. The band gap in HSE06 is 1.05 eV, and without phonons nothing is absorbed between the two.", "The transition across r²SCAN+rVV10's least direct gap, at the zone-boundary point k = (0, 0, 0.5), is forbidden or nearly so: its Kane energy 2|p|²/m is under 0.01 eV. No transition at that point up to 3.0 eV higher has a mean Kane energy of 1 eV.", "Direct absorption that is under 1 per μm, but can still matter in a thick piece, begins at the least direct gap of 1.44 eV.", "The polarisations' onsets lie close together: their spread, from where one reaches 1 per μm to where all do, is 0.06 eV.", "Up to 8 eV, the mean ε₂, smoothed by 0.1 eV, has peaks of 5.7 at 3.1 eV and 11 at 5.6 eV.", "Light of 589 nm lies above the direct gap, so the index there is the real part of a complex one, which we haven't tested and which can change fast with the wavelength. The mean index doesn't rise from 656 nm to 486, where it is 2.91 and 2.86, so it has no Abbe number.", "Sunlight (AM1.5G) offers 45.4 mA/cm² above the band gap of 1.05 eV, of which a film 500 nm thick on a mirror, with no reflection at its front, absorbs 19.6 by direct transitions. With only the radiative loss of a perfect absorber with that gap, a film's efficiency would be 13.4%. With so indirect a gap a real film also absorbs with a phonon's help, as silicon does, and could be far more efficient. That is as uncertain as the absorption near the edge.", "The shift exceeds the gap that it corrects, so the strength of the absorption near the edge is uncertain. If p, d or f levels of Tl form a band edge, spin–orbit coupling mixes them, which can brighten a weak or forbidden transition, though not one that parity forbids. r²SCAN+rVV10 misplaces the f levels of Ce, so the transitions from or to them are unreliable.", "Spin–orbit coupling, which is left out, narrows the least direct gap by 0.13 eV, and may move the onsets by as much.", "The remaining notes are on the crystal's structure and ground state.", "In r²SCAN+rVV10, a gap as narrow as this crystal's is often half the real one, or less.", "Its Ce comes out tetravalent, with no moment, which is doubtful in a compound without N, O, F or Cl: in our tests Ce was trivalent in all 30 such compounds that had a gap and a measured structure, though most of their formulas ask for that. So the real crystal, if it exists, may have moments on Ce, and then a narrower gap or none, whatever the method's usual error."]}, "run_times": {"this_property": ["HSE06 single point with band energies (8 atoms, 72 k-points, bands at 4 k-points): 2.3 min on 16 vCPUs (Intel Xeon).", "r²SCAN+rVV10 single point with independent-particle optics (8 atoms, 144 k-points, 72-point k-mesh for the optics, 93 bands, k·p interpolation between the k-points): 59 s on 4 vCPUs (Intel Xeon).", "r²SCAN+rVV10 single point with independent-particle optics (8 atoms, 144 k-points, 1 k-point for the optics, 28 empty bands): 62 s on 4 vCPUs (Intel Xeon).", "Together these used 45 vCPU-minutes."]}}